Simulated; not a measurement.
{"formula": "BaGa2O4", "space_group": "Cmc2_1", "property": "electric field gradients and quadrupole couplings", "method": {"name": "r²SCAN", "program": "dft", "known_error": "In our tests on 74 crystals, 83 quadrupole couplings of various elements lay typically 10% from the measured ones, and within 25% four times in five, though small ones can be far off."}, "notes": ["The gradients are for atoms at rest. Vzz is the tensor's principal value of largest size. A coupling is the size of eQVzz/h, for the isotope's tabulated quadrupole moment Q (Stone, IAEA, INDC(NDS)-0833, 2021). A site's number counts its element's sites in the structure's order.", "The remaining notes are on the crystal's structure and ground state.", "The gap in r²SCAN is typically 20 to 30% too narrow, by our tests."], "caution": "Some of these results are doubtful; see the notes after them.", "values": {"sites": {"Ba1": {"Vzz_1e21_V_per_m2": -2.98, "asymmetry": 0.45, "isotope": "137Ba", "quadrupole_coupling_size_MHz": 17.0, "highest_NQR_line_MHz": 8.77}, "Ba2": {"Vzz_1e21_V_per_m2": -11.9, "asymmetry": 0.65, "isotope": "137Ba", "quadrupole_coupling_size_MHz": 68.0, "highest_NQR_line_MHz": 36.3}, "Ga1": {"Vzz_1e21_V_per_m2": 2.52, "asymmetry": 0.76, "Vzz_axis": "at 40° to its shortest bond (to O)", "isotope": "69Ga", "quadrupole_coupling_size_MHz": 10.4, "highest_NQR_line_MHz": 5.7}, "Ga2": {"Vzz_1e21_V_per_m2": 2.61, "asymmetry": 0.48, "Vzz_axis": "along a (towards a neighbouring O)", "isotope": "69Ga", "quadrupole_coupling_size_MHz": 10.8, "highest_NQR_line_MHz": 5.6}, "O1": {"Vzz_1e21_V_per_m2": 9.78, "asymmetry": 0.06, "isotope": "17O", "quadrupole_coupling_size_MHz": 6.05, "highest_NQR_line_MHz": 1.81}, "O2": {"Vzz_1e21_V_per_m2": 7.88, "asymmetry": 0.28, "isotope": "17O", "quadrupole_coupling_size_MHz": 4.88, "highest_NQR_line_MHz": 1.44}, "O3": {"Vzz_1e21_V_per_m2": 6.87, "asymmetry": 0.71, "isotope": "17O", "quadrupole_coupling_size_MHz": 4.25, "highest_NQR_line_MHz": 1.18}, "O4": {"Vzz_1e21_V_per_m2": 7.28, "asymmetry": 0.85, "isotope": "17O", "quadrupole_coupling_size_MHz": 4.51, "highest_NQR_line_MHz": 1.22}, "O5": {"Vzz_1e21_V_per_m2": 6.73, "asymmetry": 0.74, "isotope": "17O", "quadrupole_coupling_size_MHz": 4.17, "highest_NQR_line_MHz": 1.15}}}, "structure": {"cell": {"a": 8.51, "b": 18.835, "c": 5.337}, "sites": [["Ba", "4a", 0, 0.1195, 0], ["Ba", "4a", 0, 0.37, 0.4643], ["Ga", "8b", 0.2042, 0.2102, 0.4728], ["Ga", "8b", 0.216, 0.0442, 0.4935], ["O", "4a", 0, 0.0525, 0.4845], ["O", "4a", 0, 0.2205, 0.3655], ["O", "8b", 0.2101, 0.3732, 0.8515], ["O", "8b", 0.2116, 0.2107, 0.818], ["O", "8b", 0.2243, 0.4635, 0.324]], "relaxed_in": "r²SCAN", "starting_structure": "a guess, made by putting other elements into another crystal's structure, and relaxing or resizing it with learned potentials"}, "ground_state": {"method": "r²SCAN", "program": "dft", "energy_above_hull_meV_per_atom": 0, "magnetic_order": "none"}, "notes_on_the_results": {"notes": ["By Löwdin's projections, Ga1's p orbital along the axis of Vzz holds 0.42 electrons, and the two across it 0.44 each on average; Ga2's p orbital along the axis of Vzz holds 0.43 electrons, and the two across it 0.44 each on average. These counts move charge from anions to cations, so they compare only between sites with like neighbours, and to about 0.03 electron. In our tests an imbalance of under 0.2 electron followed the gradient poorly.", "Where the asymmetry is near 1, Vzz's sign and axis say little."]}, "run_times": {"this_property": ["r²SCAN single point with electric field gradients (28 atoms, 96 k-points): 17 s on 16 vCPUs (AMD EPYC).", "r²SCAN single point (28 atoms, 96 k-points): 22 s on 16 vCPUs (AMD EPYC).", "Together these used 10 vCPU-minutes."]}}